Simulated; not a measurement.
{"formula": "Cu2NiPSe4", "space_group": "P1", "property": "Bader charges", "method": {"name": "r²SCAN, with Bader's analysis of the density", "program": "our DFT code", "known_error": "In our tests on over 100 crystals, our DFT code's and VASP's mean charges of an element differed by 0.01 e in the median, and by about 0.3 e at most, in perchlorates, where our DFT code's match a calculation with all the electrons."}, "notes": ["A Bader charge is not an oxidation state: in a salt it's usually smaller, and in an alloy it also counts how the atoms share the space.", "Our own script averages the atoms' charges, and gives any maximum of the density on a bond between two like atoms of a non-metal or metalloid to those atoms.", "Electrons between the atoms, as in an electride, count as an atom's unless the density has a maximum there.", "The remaining notes are on the crystal's structure and ground state.", "r²SCAN can give a metal moments that are too large, or that the real one lacks, and can choose the wrong order."], "caution": "The crystal's structure or ground state is in some doubt; see the notes after the results.", "values": {"mean_charges_e": {"Cu": 0.43, "Ni": 0.43, "P": 0.4, "Se": -0.42}, "mean_basin_volumes_Å3": {"Cu": 14.8, "Ni": 14.3, "P": 17.0, "Se": 25.2}}, "structure": {"cell": {"a": 5.399, "b": 5.515, "c": 6.553, "alpha": 113.6, "beta": 112.3, "gamma": 91.37}, "sites": [["Cu", "1a", 0, 0, 0], ["Cu", "1a", 0.2673, 0.7382, 0.4962], ["Ni", "1a", 0.7788, 0.2518, 0.4902], ["P", "1a", 0.5119, 0.4909, 0.9921], ["Se", "1a", 0.1384, 0.6132, 0.7545], ["Se", "1a", 0.397, 0.366, 0.2422], ["Se", "1a", 0.6342, 0.1256, 0.7359], ["Se", "1a", 0.8777, 0.8563, 0.255]], "relaxed_in": "r²SCAN", "starting_structure": "a calculated one from the Alexandria database"}, "ground_state": {"method": "r²SCAN", "program": "our DFT code", "energy_above_hull_meV_per_atom": 107, "magnetic_order": "antiferromagnetic"}, "notes_on_the_results": {"notes": ["The remaining notes are on the crystal's structure and ground state.", "The crystal's relaxation began in space group I-4 with 8 atoms in the primitive cell, and didn't keep that symmetry.", "Against the structure on which the magnetic orders were first compared, the lowest one's relaxation strains the crystal by up to 2.4% and shifts atoms by up to 0.12 Å.", "The ground state's bands, in r²SCAN, touch or overlap only slightly, and that functional can close a real gap."]}, "run_times": {"this_property": ["Our DFT code, r²SCAN single point with Bader charges (16 atoms, 512 k-points, spin-polarised): 9.6 min on 16 vCPUs (AMD EPYC)."]}}